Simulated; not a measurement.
{"formula": "Cs2PbUS4", "space_group": "P2/m", "property": "band gap", "method": {"name": "HSE06, without phonons or spin–orbit coupling", "program": "dft", "known_error": "We have no test on such magnets, and in our tests on four magnetic dioxides of actinides HSE06 missed the measured gap by 0.3 eV on average."}, "notes": ["Whether the gap is direct is judged in the zone of the magnetic cell, which is twice as large as the crystal's primitive cell and folds its bands.", "Spin–orbit coupling, which is left out, splits a partly filled f shell, and may change this gap markedly.", "The remaining notes are on the crystal's structure and ground state.", "A partly filled 5f shell has several states in r²SCAN, and a calculation can end in one that is up to 0.1 eV per atom above the lowest, with another gap and another ranking of the magnetic orders.", "The ground state's moments on uranium are the spins alone, without the orbital moments that spin–orbit coupling brings. The real moments on uranium, and their order, may be quite different, or they may vanish.", "r²SCAN puts the filled 5f levels of uranium too high and the empty ones too low, so the real gap may be much wider than r²SCAN's.", "r²SCAN+rVV10 can choose the wrong magnetic order, or give one to a crystal that really has none."], "caution": "The crystal's structure or ground state is in some doubt; see the notes after the results.", "values": {"band_gap_eV": 2.42, "gap_type": "indirect", "least_direct_gap_eV": 2.54, "band_gap_with_spin_orbit_eV": null}, "structure": {"cell": {"a": 7.349, "b": 4.211, "c": 8.295, "beta": 106.66}, "sites": [["Cs", "1a", 0, 0, 0], ["Cs", "1e", 0.5, 0.5, 0], ["Pb", "1f", 0, 0.5, 0.5], ["U", "1g", 0.5, 0, 0.5], ["S", "2m", 0.2592, 0, 0.6881], ["S", "2n", 0.2916, 0.5, 0.3158]], "relaxed_in": "r²SCAN+rVV10", "starting_structure": "a calculated one from the Alexandria database"}, "ground_state": {"method": "r²SCAN+rVV10", "program": "dft", "energy_above_hull_meV_per_atom": 0, "band_gap_eV": 0.72, "band_gap_with_spin_orbit_eV": 0.51, "magnetic_order": "antiferromagnetic", "kind_of_order_is_decided_in_this_method": false}, "notes_on_the_results": {"notes": ["HSE06 with spin–orbit coupling isn't set up here for magnets. The change that the coupling makes in r²SCAN+rVV10 would leave a gap of 2.21 eV, but what it does to this partly filled shell there needn't hold in HSE06.", "The remaining notes are on the crystal's structure and ground state.", "The magnetic order is undecided, since the lowest states are too close to rank with confidence.", "The gap depends on the order: in r²SCAN+rVV10 and on the same k-points, another state, with a net moment of 2.0 μB per formula unit, has a gap that is 0.05 eV narrower.", "A run with spin–orbit coupling can settle in several states, so it was started both afresh and from the saved density of a run without the coupling. The start from the density gives the values with the coupling, since it ended 21 meV per uranium atom below the fresh start, which had a gap of 0.67 eV. These starts can't rule out a still lower state. Each run that read the density was on the DFT code, and its time includes a repeat of the run that saved it."]}, "run_times": {"this_property": ["HSE06 single point with band energies, 2 runs (16 atoms, 18 k-points, bands at 6 k-points, spin-polarised): 12 to 27 min each on 16 vCPUs.", "PBEsol+U single point, 2 runs (16 atoms, 6 k-points, spin-polarised): 24 s to 2.2 min each on 4 vCPUs (Intel Xeon).", "PBEsol+U search for the lowest filling of the orbitals (16 atoms, 6 k-points, spin-polarised, light settings): 7.2 min on 4 vCPUs (Intel Xeon).", "Together these used 11 vCPU-hours."]}}